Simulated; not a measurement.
{"material": "amorphous TeO₂", "defect": "O vacancy", "method": "These results are calculated by density functional theory, in the hybrid HSE06 unless a key names another functional. The film is modelled by 6 periodic cells, with no surface, which were chosen from 8 for a low energy and a wide gap. First the learned potential PET-MAD-S 1.6 quenched them from the melt at about 50 K/ps, with springs to keep hot anions from pairing. r²SCAN then aged each by keeping whichever of over 100 local disturbances lowered it, and r²SCAN+rVV10 relaxed it to zero stress. Plain r²SCAN then relaxed its atoms once more. Each site is a random O atom of a cell. The film only relaxes about the defect, and isn't melted or annealed with it. The search can move the defect by a bond or more, and to another place at each charge. Our plane-wave PAW DFT code relaxed each charge at fixed volume and spin, first in r²SCAN (500 eV) from distorted starts and from the neighbouring charges' structures, and then in HSE06 (450 eV) from the best of those, at Γ. Spin–orbit coupling and zero-point motion are left out. Charged cells have Kumagai and Oba's correction, and vertical levels that of Gake et al., both in our own code, with the film's dielectric constants from perturbation theory in r²SCAN, at Γ in one to three of its cells. A carrier that is trapped away from the defect gets a point charge of its own, even in a neutral cell. Where such a neutral has one pair and no spin, the defect's point charge is shifted by the dipole of the ions' moves. With a distant carrier the correction is rough, and can be off by more than the error stated below.", "known_error": "In our tests, mostly on vacancies, H and main-group guests in oxides and nitrides, a site's thermodynamic level in HSE06 moved by 0.05 eV in VASP at the same structures (root mean square), by 0.2 in a cell four times as large, and by 0.2 with 60% more starts, which moved a mean of six sites by 0.1. Most hardly moved, and a few by 1 eV or more. Those starts moved HSE06's vertical levels by 0.4 eV, and formation energies in both HSE06 and r²SCAN by 0.2, apart from two sites in Si₃N₄. Where we compared them, HSE06's gaps of such cells lay from about 1.5 eV under measured ones (SiO₂ and AlN) to about 1 over (Nb₂O₅), so whether a level near an edge is in a real film's gap isn't settled.", "check_against_measurements": "In HSE06, eleven vertical levels in amorphous oxides were 0.9 eV from measured absorption, photoemission and detrapping energies (root mean square), which misses our bar of 0.6, though an absorption also has the attraction that these leave out. The error in a change was 1.2 eV, against 2.1 for predicting none. HSE06's thermodynamic levels in two silicate glasses failed against redox potentials in melts: under 80% of pairs were in order, and changes were worse than predicting none. A melt compensates each charge and these cells don't, and the errors follow the defect's charge, by about 1 eV for each unit.", "definitions": "A level is the Fermi level at which two relaxed charges are equal in energy, whatever barrier lies between them. A vertical level keeps the atoms of its first charge, and has no attraction between electron and hole. Each method's edges are its own highest filled and lowest empty levels of the same cell with nothing added. They can be tail states, and they and the film's own traps can lie on the miscoordinated atoms that a fast quench leaves. U is the level at which a charge gains an electron less that at which it loses one. It is given only at sites where every carrier is on or beside the defect, so its mean needn't be the difference of the mean levels. A carrier counts as spread if under about half of it lies in a sphere of 15 atoms' volume. So small a cell can't hold a shallow, hydrogen-like state. A state with no unpaired electron is spin-restricted. Each method has its own state of each charge, which is the lowest that it found before any correction, except that one with a spread carrier has to be 0.7 eV lower to count, and one with a carrier trapped elsewhere 0.5 eV. Charges that weren't tried can be lower, as the film itself can trap further carriers. A bond is any contact within 0.45 Å of the covalent radii's sum that no third atom bridges at over 80°. But two cations, or two anions, that have two N or O neighbours in common count as bonded only if they share a filled orbital near the gap. Formation energies have the Fermi level at the method's own valence edge, and exchange atoms with O₂ molecules. They leave out what the glass itself gained, where undoing the defect shows a gain. That as first relaxed is of the vacancy where it was made, with no search. An atom's spin or share is that in its Voronoi cell. Where a state lists contacts between the film's cations, two that have an N or O neighbour in common appear only if they share a filled orbital near the gap. A real bond can be missing from that list.", "charges_tried": ["+2", "+1", "0", "−1", "−2"], "site": "6 of 6", "place_angstrom": [7.34, 9.42, 3.81], "bonds_of_the_O_that_was_there_in_r2scan": "Te at 1.90, Te at 2.02 Å", "the_host_cells_atoms_by_number_of_bonds_in_r2scan": {"O": {"1": 6, "2": 59, "3": 3}, "Te": {"3": 7, "4": 23, "5": 4}}, "structure_before_relaxing_made_from_the_r2scan_host": {"lattice_angstrom": [[11.893, 0.335, 0.009], [0.335, 11.0, 0.235], [0.012, 0.231, 12.333]], "positions_angstrom": {"O1": [7.55, 8.55, 1.08], "O2": [6.77, 0.76, 7.57], "O3": [0.49, 6.57, 5.17], "O4": [11.77, 10.83, 11.58], "O5": [7.14, 11.31, 1.65], "O6": [11.79, 1.25, 8.59], "O7": [9.92, 4.62, 5.18], "O8": [5.36, 3.52, 10.26], "O9": [9.12, 1.61, 8.93], "O10": [6.45, 7.18, 3.12], "O11": [2.31, 1.28, 10.06], "O12": [8.0, 2.45, 2.32], "O13": [5.99, 5.73, 5.47], "O14": [1.18, 7.8, 7.3], "O15": [2.62, 2.95, 5.1], "O16": [5.87, 5.89, 0.74], "O17": [2.37, 4.57, 7.22], "O18": [4.67, 8.47, 11.64], "O19": [0.33, 5.23, 8.66], "O20": [9.49, 1.94, 4.45], "O21": [5.15, 10.5, 9.87], "O22": [4.75, 3.03, 7.01], "O23": [12.02, 5.08, 3.08], "O24": [9.6, 10.71, 3.03], "O25": [7.17, 8.66, 9.95], "O26": [8.67, 8.79, 7.75], "O27": [10.53, 3.58, 7.85], "O28": [7.69, 4.19, 4.2], "O29": [2.49, 6.7, 11.8], "O30": [4.27, 6.38, 3.49], "O31": [3.87, 4.59, 1.78], "O32": [3.88, 9.08, 4.12], "O33": [2.95, 2.08, 1.41], "O34": [8.97, 10.5, 5.77], "O35": [11.97, 7.04, 1.03], "O36": [1.68, 7.37, 3.15], "O37": [3.4, 7.02, 5.8], "O38": [10.39, 8.61, 10.47], "O39": [5.71, 2.93, 1.18], "O40": [11.02, 10.19, 7.47], "O41": [11.5, 9.58, 4.54], "O42": [5.98, 11.1, 5.32], "O43": [7.02, 6.63, 7.92], "O44": [2.05, 9.34, 12.25], "O45": [8.48, 6.97, 4.86], "O46": [4.93, 9.66, 1.68], "O47": [6.75, 1.27, 10.22], "O48": [10.68, 5.1, 12.23], "O49": [0.17, 1.71, 5.9], "O50": [1.97, 10.31, 7.0], "O51": [6.76, 5.85, 10.38], "O52": [2.38, 4.11, 10.01], "O53": [2.14, 0.41, 4.41], "O54": [8.4, 6.03, 1.86], "O55": [5.5, 9.28, 7.5], "O56": [9.94, 6.26, 7.27], "O57": [1.45, 4.14, 0.64], "O58": [4.45, 5.66, 8.64], "O59": [4.56, 1.49, 11.74], "O60": [11.83, 10.4, 1.81], "O61": [11.96, 3.03, 10.88], "O62": [12.06, 2.37, 2.12], "O63": [8.02, 4.12, -0.04], "O64": [9.77, 2.14, 0.13], "O65": [2.4, 10.34, 2.27], "O66": [8.94, 10.88, 11.44], "O67": [3.01, 8.86, 9.11], "Te68": [5.48, 11.16, 7.09], "Te69": [7.69, 6.2, 12.4], "Te70": [3.32, 7.79, 0.53], "Te71": [5.19, 7.44, 4.88], "Te72": [11.39, 11.17, 3.56], "Te73": [8.03, 11.14, 4.19], "Te74": [7.47, 2.13, 0.58], "Te75": [11.85, 6.94, 3.16], "Te76": [4.01, 3.16, 0.29], "Te77": [0.59, 5.75, 12.0], "Te78": [1.16, 2.48, 9.3], "Te79": [8.04, 5.36, 5.77], "Te80": [1.28, 10.76, 0.58], "Te81": [9.39, 3.54, 3.5], "Te82": [11.35, 5.13, 6.92], "Te83": [6.1, 4.81, 8.95], "Te84": [4.83, 1.62, 9.88], "Te85": [1.46, 3.27, 2.43], "Te86": [3.81, 4.18, 5.95], "Te87": [10.31, 9.65, 11.97], "Te88": [1.27, 9.33, 8.45], "Te89": [10.04, 9.01, 6.4], "Te90": [10.11, 3.62, 11.16], "Te91": [8.23, 7.83, 2.92], "Te92": [1.81, 8.01, 5.26], "Te93": [4.98, 8.68, 9.41], "Te94": [2.32, 5.6, 8.85], "Te95": [10.45, 1.68, 7.33], "Te96": [3.95, 10.72, 3.24], "Te97": [8.3, 7.42, 9.07], "Te98": [8.28, 11.15, 9.47], "Te99": [6.38, 9.96, 0.51], "Te100": [1.98, 1.24, 6.09], "Te101": [5.51, 5.2, 2.56]}}, "gap_in_hse06_ev": 3.91, "gap_in_r2scan_ev": 3.09, "levels": [{"charges": "+2/+1", "above_valence_edge_in_hse06_ev": 2.51, "below_conduction_edge_in_hse06_ev": 1.4, "above_valence_edge_in_r2scan_ev": 1.97}, {"charges": "+1/0", "above_valence_edge_in_hse06_ev": 1.48, "below_conduction_edge_in_hse06_ev": 2.43, "above_valence_edge_in_r2scan_ev": 1.24}, {"charges": "0/−1", "above_valence_edge_in_hse06_ev": 2.86, "below_conduction_edge_in_hse06_ev": 1.05, "above_valence_edge_in_r2scan_ev": 2.13}, {"charges": "−1/−2", "above_valence_edge_in_hse06_ev": 1.94, "below_conduction_edge_in_hse06_ev": 1.97, "above_valence_edge_in_r2scan_ev": 1.51}, {"charges": "+2/0", "above_valence_edge_in_hse06_ev": 2.0, "below_conduction_edge_in_hse06_ev": 1.91, "above_valence_edge_in_r2scan_ev": 1.61}, {"charges": "0/−2", "above_valence_edge_in_hse06_ev": 2.4, "below_conduction_edge_in_hse06_ev": 1.51, "above_valence_edge_in_r2scan_ev": 1.82}], "vertical_levels": [{"from_charge": "+2", "to_charge": "+1", "above_valence_edge_in_hse06_ev": 3.56, "below_conduction_edge_in_hse06_ev": 0.35}, {"from_charge": "+1", "to_charge": "+2", "above_valence_edge_in_hse06_ev": 0.93, "below_conduction_edge_in_hse06_ev": 2.98}, {"from_charge": "+1", "to_charge": "0", "above_valence_edge_in_hse06_ev": 3.14, "below_conduction_edge_in_hse06_ev": 0.77}, {"from_charge": "0", "to_charge": "+1", "above_valence_edge_in_hse06_ev": 0.63, "below_conduction_edge_in_hse06_ev": 3.28}, {"from_charge": "−1", "to_charge": "0", "above_valence_edge_in_hse06_ev": 0.96, "below_conduction_edge_in_hse06_ev": 2.95}, {"from_charge": "−1", "to_charge": "−2", "above_valence_edge_in_hse06_ev": 2.8, "below_conduction_edge_in_hse06_ev": 1.11}, {"from_charge": "−2", "to_charge": "−1", "above_valence_edge_in_hse06_ev": 1.1, "below_conduction_edge_in_hse06_ev": 2.81}], "u_by_charge_in_hse06_ev": {"+1": -1.03, "0": 1.38, "−1": -0.92}, "neutral_formation_energy_as_first_relaxed_in_hse06_ev": 2.31, "neutral_formation_energy_as_first_relaxed_in_r2scan_ev": 2.45, "gained_by_the_glass_itself_in_hse06_ev": 0.26, "states_in_hse06": [{"charge": "+2", "unpaired_electrons": 0, "lowest_of_the_charges_tried_at_fermi_levels": "below 2.00 eV", "formation_energy_in_r2scan_ev": -1.37, "correction_included_in_hse06_ev": 0.11, "O_atoms_that_moved_over_1.2_angstrom_and_may_have_moved_the_defect": 2, "unpaired_electrons_tried_in_either_method": [0], "starts": {"HSE06": 1, "r²SCAN": 12}, "largest_force_ev_per_angstrom": 0.027, "relaxed_positions_of_atoms_that_moved_over_0.15_angstrom": {"O1": [7.7, 8.48, 1.2], "O2": [6.35, 1.41, 7.79], "O3": [1.09, 6.65, 4.76], "O4": [11.92, 10.94, 11.57], "O5": [7.36, 11.23, 1.73], "O7": [9.84, 4.45, 5.3], "O8": [5.55, 3.5, 10.28], "O11": [2.22, 1.2, 10.2], "O18": [4.61, 8.3, 11.48], "O21": [4.95, 10.53, 9.9], "O22": [4.74, 3.3, 6.68], "O23": [11.95, 5.24, 2.97], "O24": [9.8, 10.72, 2.99], "O25": [7.0, 8.68, 9.89], "O27": [10.77, 3.5, 7.82], "O29": [2.28, 6.68, 11.85], "O31": [3.86, 4.75, 1.68], "O32": [4.03, 9.11, 4.23], "O35": [11.56, 6.98, 0.84], "O36": [1.88, 7.19, 2.24], "O37": [3.56, 7.14, 5.98], "O38": [11.09, 8.45, 10.48], "O41": [11.72, 9.63, 4.55], "O42": [7.57, 9.41, 3.88], "O43": [6.99, 6.73, 7.75], "O46": [5.08, 9.63, 1.81], "O47": [6.73, 1.08, 10.33], "O48": [10.48, 5.1, 11.94], "O49": [0.27, 1.47, 5.95], "O50": [2.18, 10.24, 7.15], "O51": [6.94, 5.9, 10.22], "O55": [4.92, 11.67, 5.9], "O56": [9.81, 6.11, 7.35], "O57": [1.23, 4.17, 0.55], "O58": [4.4, 5.72, 8.94], "O60": [11.98, 10.43, 1.81], "O61": [11.85, 3.03, 10.76], "O64": [9.58, 2.13, -0.1], "O66": [9.15, 10.56, 10.98], "O67": [2.79, 8.73, 9.38], "Te68": [6.24, 12.84, 6.31], "Te69": [7.81, 6.21, 12.52], "Te70": [3.14, 7.62, 0.66], "Te72": [11.63, 11.18, 3.56], "Te73": [8.27, 11.22, 3.97], "Te75": [12.07, 7.1, 2.87], "Te77": [0.38, 5.75, 11.85], "Te80": [1.44, 10.77, 0.58], "Te85": [1.39, 3.4, 2.33], "Te86": [3.5, 4.41, 5.7], "Te87": [10.6, 9.59, 11.8], "Te89": [9.95, 9.14, 6.39], "Te90": [10.01, 3.57, 10.91], "Te91": [8.32, 7.77, 3.04], "Te92": [1.99, 8.16, 5.47], "Te93": [4.84, 8.68, 9.68], "Te95": [10.59, 1.61, 7.23], "Te97": [8.13, 7.43, 9.03], "Te99": [6.53, 9.9, 0.69], "Te100": [2.15, 1.11, 6.1]}}, {"charge": "+1", "unpaired_electrons": 1, "carriers": "on or beside the defect", "formation_energy_in_r2scan_ev": 0.61, "correction_included_in_hse06_ev": 0.0, "O_atoms_that_moved_over_1.2_angstrom_and_may_have_moved_the_defect": 2, "atoms_with_most_spin": [{"atom": "Te68", "spin": 0.52, "from_where_the_vacancy_was_made_angstrom": 4.2, "bonds": "O at 1.86, O at 1.86, O at 2.41 Å"}, {"atom": "O22", "spin": 0.14, "from_where_the_vacancy_was_made_angstrom": 6.5, "bonds": "Te at 1.85, Te at 2.41 Å"}], "unpaired_electrons_tried_in_either_method": [1], "starts": {"HSE06": 1, "r²SCAN": 23}, "largest_force_ev_per_angstrom": 0.031, "relaxed_positions_of_atoms_that_moved_over_0.15_angstrom": {"O1": [7.64, 8.5, 1.2], "O2": [6.36, 1.43, 7.85], "O3": [1.11, 6.66, 4.78], "O4": [11.93, 10.89, 11.53], "O5": [7.31, 11.25, 1.68], "O7": [9.85, 4.45, 5.29], "O8": [5.51, 3.5, 10.2], "O11": [2.17, 1.19, 10.23], "O17": [2.23, 4.76, 7.23], "O18": [4.63, 8.27, 11.49], "O20": [9.35, 1.88, 4.41], "O21": [4.92, 10.51, 9.88], "O22": [4.52, 3.34, 7.06], "O23": [11.99, 5.24, 3.01], "O24": [9.82, 10.71, 3.02], "O25": [6.99, 8.68, 9.86], "O26": [8.79, 8.89, 7.82], "O27": [10.78, 3.49, 7.79], "O29": [2.27, 6.69, 11.88], "O31": [3.82, 4.73, 1.7], "O32": [4.01, 9.11, 4.21], "O35": [11.54, 6.97, 0.88], "O36": [1.87, 7.24, 2.25], "O37": [3.59, 7.17, 6.01], "O38": [11.04, 8.39, 10.54], "O40": [11.11, 10.24, 7.36], "O41": [11.77, 9.56, 4.47], "O42": [7.57, 9.42, 3.9], "O43": [7.01, 6.81, 7.66], "O47": [6.7, 1.05, 10.33], "O48": [10.45, 5.1, 11.93], "O49": [0.29, 1.46, 5.95], "O50": [2.24, 10.2, 7.2], "O51": [6.85, 5.91, 10.12], "O55": [4.78, 11.69, 5.99], "O56": [9.76, 6.09, 7.36], "O57": [1.2, 4.17, 0.57], "O58": [4.31, 5.73, 8.89], "O61": [11.81, 3.02, 10.74], "O63": [7.85, 4.12, -0.1], "O64": [9.56, 2.14, -0.13], "O66": [9.14, 10.55, 10.97], "O67": [2.78, 8.68, 9.45], "Te68": [6.3, 12.71, 6.28], "Te70": [3.16, 7.61, 0.67], "Te72": [11.67, 11.14, 3.54], "Te73": [8.3, 11.23, 4.03], "Te75": [12.08, 7.1, 2.92], "Te77": [0.34, 5.76, 11.87], "Te83": [5.95, 4.8, 8.89], "Te85": [1.39, 3.39, 2.34], "Te86": [3.53, 4.37, 5.89], "Te87": [10.56, 9.59, 11.82], "Te90": [9.97, 3.58, 10.88], "Te92": [2.01, 8.16, 5.51], "Te93": [4.82, 8.66, 9.68], "Te94": [2.21, 5.59, 8.98], "Te95": [10.65, 1.61, 7.18], "Te97": [8.1, 7.4, 9.02], "Te98": [8.26, 11.24, 9.34], "Te99": [6.47, 9.92, 0.66], "Te100": [2.24, 1.15, 6.15]}}, {"charge": "0", "unpaired_electrons": 0, "carriers": "on or beside the defect", "lowest_of_the_charges_tried_at_fermi_levels": "above 2.00 eV and below 2.40 eV", "formation_energy_in_hse06_ev": 1.77, "formation_energy_in_r2scan_ev": 1.85, "O_atoms_that_moved_over_1.2_angstrom_and_may_have_moved_the_defect": 4, "other_minima": [{"uncorrected_energy_over_this_in_hse06_ev": 0.81, "unpaired_electrons": 0}], "unpaired_electrons_tried_in_either_method": [0, 2], "starts": {"HSE06": 2, "r²SCAN": 43}, "largest_force_ev_per_angstrom": 0.025, "relaxed_positions_of_atoms_that_moved_over_0.15_angstrom": {"O1": [7.73, 8.6, 1.16], "O2": [6.79, 0.8, 7.42], "O5": [7.48, 11.29, 1.48], "O6": [11.87, 1.13, 8.51], "O7": [10.07, 3.81, 5.46], "O8": [4.92, 3.39, 10.14], "O9": [9.15, 1.37, 8.75], "O10": [6.46, 7.38, 3.21], "O11": [2.37, 1.4, 10.19], "O12": [7.82, 2.53, 2.34], "O13": [6.0, 5.91, 5.62], "O15": [2.89, 3.09, 5.33], "O16": [5.2, 6.49, 0.9], "O17": [2.19, 4.61, 7.32], "O18": [4.52, 8.51, 11.43], "O19": [0.08, 5.32, 8.58], "O20": [8.17, 2.11, 4.81], "O21": [5.6, 10.32, 9.9], "O22": [4.83, 3.29, 7.37], "O23": [11.89, 5.05, 3.18], "O24": [10.2, 11.82, 3.58], "O25": [7.66, 7.91, 10.15], "O26": [9.1, 8.85, 7.87], "O27": [10.65, 3.46, 7.93], "O28": [8.12, 4.88, 3.93], "O29": [2.53, 6.6, 12.04], "O31": [3.87, 4.4, 1.95], "O33": [2.69, 2.01, 1.48], "O38": [10.57, 8.58, 10.35], "O39": [5.4, 2.33, 1.51], "O40": [11.33, 10.18, 7.15], "O41": [11.3, 9.48, 4.27], "O42": [6.42, 10.96, 5.09], "O43": [7.53, 6.6, 7.8], "O45": [8.3, 7.38, 5.21], "O46": [5.14, 9.73, 1.69], "O47": [6.73, 1.44, 10.02], "O48": [10.64, 5.23, 12.07], "O49": [0.36, 1.79, 5.88], "O50": [2.1, 10.35, 6.89], "O51": [5.69, 5.85, 10.51], "O52": [2.1, 4.25, 10.08], "O53": [2.48, 0.65, 4.44], "O54": [6.74, 4.38, 0.52], "O55": [5.56, 9.34, 7.37], "O56": [9.97, 6.09, 6.84], "O57": [1.31, 4.1, 0.79], "O58": [4.32, 5.65, 8.29], "O59": [4.6, 1.27, 11.7], "O62": [11.95, 2.31, 2.31], "O63": [8.26, 4.87, -1.69], "O64": [9.33, 2.64, 0.01], "O66": [8.93, 10.78, 11.26], "O67": [3.1, 9.16, 9.11], "Te68": [5.64, 11.11, 6.79], "Te69": [7.11, 6.15, 11.72], "Te72": [11.94, 11.13, 3.58], "Te73": [8.32, 11.37, 4.2], "Te74": [7.22, 2.31, 0.61], "Te76": [3.95, 3.01, 0.53], "Te78": [1.13, 2.53, 9.44], "Te79": [7.91, 5.71, 6.02], "Te80": [1.28, 10.7, 0.43], "Te81": [9.21, 3.41, 3.72], "Te82": [11.28, 4.8, 6.65], "Te83": [5.73, 4.61, 8.94], "Te84": [4.71, 1.42, 9.87], "Te85": [1.34, 3.24, 2.56], "Te86": [3.83, 4.46, 6.3], "Te88": [1.25, 9.47, 8.28], "Te89": [10.16, 9.02, 6.22], "Te90": [9.99, 3.86, 10.94], "Te91": [8.27, 8.03, 3.09], "Te94": [1.89, 5.7, 8.87], "Te96": [4.02, 10.76, 3.12], "Te97": [8.94, 7.27, 8.97], "Te98": [8.11, 11.12, 9.37], "Te99": [6.59, 9.96, 0.51], "Te100": [2.16, 1.37, 6.13], "Te101": [5.45, 5.41, 2.41]}}, {"charge": "−1", "unpaired_electrons": 1, "carriers": "on or beside the defect", "formation_energy_in_hse06_ev": 4.63, "formation_energy_in_r2scan_ev": 3.98, "correction_included_in_hse06_ev": 0.19, "O_atoms_that_moved_over_1.2_angstrom_and_may_have_moved_the_defect": 13, "atoms_with_most_spin": [{"atom": "Te91", "spin": 0.37, "from_where_the_vacancy_was_made_angstrom": 1.7, "bonds": "O at 1.91, O at 2.07, O at 2.15 Å"}, {"atom": "Te71", "spin": 0.26, "from_where_the_vacancy_was_made_angstrom": 3.0, "bonds": "O at 1.99, O at 2.03, O at 2.23, O at 2.46 Å"}], "unpaired_electrons_tried_in_either_method": [1], "starts": {"HSE06": 1, "r²SCAN": 36}, "largest_force_ev_per_angstrom": 0.014, "relaxed_positions_of_atoms_that_moved_over_0.15_angstrom": {"O1": [7.85, 8.45, 1.48], "O2": [6.39, 0.71, 7.44], "O3": [0.02, 7.05, 4.72], "O4": [12.02, 10.88, 11.42], "O5": [7.62, 11.09, 1.19], "O6": [11.63, 1.01, 8.28], "O7": [9.97, 4.1, 5.43], "O8": [5.23, 3.24, 10.28], "O9": [8.84, 1.63, 8.14], "O10": [9.29, 6.62, 3.07], "O11": [2.33, 1.21, 10.25], "O12": [7.69, 2.17, 2.38], "O13": [6.0, 6.55, 6.57], "O14": [1.56, 7.8, 6.88], "O15": [3.4, 3.12, 5.27], "O16": [5.97, 6.39, 1.13], "O17": [2.47, 4.36, 7.48], "O18": [3.34, 9.17, 11.86], "O19": [0.24, 5.2, 8.47], "O20": [8.01, 2.35, 4.86], "O21": [5.18, 10.13, 9.94], "O22": [5.05, 3.6, 7.54], "O23": [11.48, 5.26, 2.94], "O24": [10.33, 12.52, 3.86], "O25": [8.8, 8.65, 10.43], "O26": [10.13, 9.02, 7.89], "O27": [10.69, 3.53, 7.82], "O28": [7.44, 5.0, 4.62], "O29": [2.03, 6.66, 12.07], "O30": [4.45, 6.46, 3.47], "O31": [3.82, 4.67, 1.43], "O32": [4.35, 9.83, 4.67], "O33": [2.54, 2.22, 1.61], "O34": [9.15, 10.8, 5.87], "O35": [11.19, 6.82, 0.65], "O36": [1.5, 6.69, 2.5], "O37": [2.22, 5.65, 5.28], "O38": [11.34, 8.58, 10.29], "O39": [5.27, 2.45, 1.46], "O40": [11.86, 10.27, 6.27], "O41": [10.89, 9.98, 3.87], "O42": [6.54, 11.44, 4.82], "O43": [7.97, 7.24, 8.28], "O44": [1.13, 8.95, 13.25], "O45": [8.32, 7.47, 5.56], "O46": [5.4, 9.64, 2.21], "O47": [6.81, 0.96, 10.03], "O48": [10.36, 4.94, 11.76], "O49": [0.52, 2.07, 5.89], "O50": [2.39, 10.54, 7.02], "O51": [5.82, 5.75, 10.98], "O52": [2.1, 4.06, 10.15], "O53": [2.43, 0.91, 4.36], "O54": [7.28, 4.2, 0.94], "O55": [5.98, 9.24, 6.64], "O56": [10.07, 6.23, 7.04], "O57": [0.96, 4.1, 0.67], "O58": [4.18, 5.71, 8.99], "O59": [4.67, 1.11, 11.73], "O60": [11.8, 11.28, 1.68], "O61": [11.85, 2.81, 10.94], "O62": [11.93, 2.65, 2.64], "O63": [8.03, 4.24, -1.6], "O64": [9.22, 2.25, 0.06], "O65": [2.61, 10.12, 2.48], "O66": [9.65, 11.15, 10.43], "O67": [2.77, 8.81, 9.09], "Te68": [5.58, 11.06, 6.37], "Te69": [7.37, 5.85, 12.04], "Te70": [2.61, 7.53, 1.12], "Te71": [5.26, 7.89, 5.3], "Te72": [11.95, 11.65, 3.56], "Te73": [8.47, 11.73, 4.08], "Te74": [7.19, 2.15, 0.58], "Te75": [11.32, 7.12, 2.67], "Te76": [3.8, 2.93, 0.43], "Te77": [0.21, 5.59, 11.81], "Te78": [1.12, 2.35, 9.5], "Te79": [7.88, 6.07, 6.71], "Te80": [1.36, 10.56, 0.46], "Te81": [8.8, 3.93, 3.97], "Te82": [11.38, 4.98, 6.69], "Te83": [5.75, 4.68, 9.2], "Te84": [4.83, 1.2, 9.89], "Te85": [1.19, 3.71, 2.55], "Te86": [3.98, 4.57, 6.28], "Te87": [10.37, 9.71, 11.43], "Te88": [1.13, 9.46, 7.87], "Te89": [10.31, 9.31, 5.68], "Te90": [9.72, 3.41, 10.84], "Te91": [7.98, 7.93, 3.56], "Te92": [1.87, 7.4, 4.98], "Te93": [4.16, 8.6, 10.28], "Te94": [2.11, 5.53, 8.96], "Te95": [10.5, 1.78, 7.03], "Te96": [4.08, 10.97, 3.21], "Te97": [9.74, 7.62, 9.1], "Te98": [8.26, 11.08, 8.97], "Te99": [6.58, 9.6, 0.77], "Te100": [2.28, 1.51, 6.11], "Te101": [5.36, 5.21, 2.48]}}, {"charge": "−2", "unpaired_electrons": 0, "carriers": "on or beside the defect", "lowest_of_the_charges_tried_at_fermi_levels": "above 2.40 eV", "formation_energy_in_hse06_ev": 6.57, "formation_energy_in_r2scan_ev": 5.49, "correction_included_in_hse06_ev": 0.51, "O_atoms_that_moved_over_1.2_angstrom_and_may_have_moved_the_defect": 13, "shortest_new_or_shortened_unbridged_contacts_between_the_films_cations": ["Te71–Te91 at 3.19 Å"], "unpaired_electrons_tried_in_either_method": [0], "starts": {"HSE06": 1, "r²SCAN": 38}, "largest_force_ev_per_angstrom": 0.046, "relaxed_positions_of_atoms_that_moved_over_0.15_angstrom": {"O1": [7.89, 8.48, 1.41], "O2": [6.41, 0.76, 7.48], "O3": [-0.03, 7.04, 4.78], "O4": [12.04, 10.84, 11.4], "O5": [7.6, 11.13, 1.21], "O6": [11.63, 0.97, 8.26], "O7": [9.99, 4.04, 5.48], "O8": [5.21, 3.25, 10.25], "O9": [8.85, 1.63, 8.18], "O10": [9.32, 6.55, 3.1], "O11": [2.35, 1.21, 10.27], "O12": [7.73, 2.22, 2.39], "O13": [5.95, 6.51, 6.65], "O14": [1.54, 7.75, 6.9], "O15": [3.29, 3.12, 5.26], "O16": [5.86, 6.58, 0.91], "O17": [2.4, 4.43, 7.45], "O18": [3.17, 9.33, 11.86], "O19": [0.21, 5.2, 8.52], "O20": [8.01, 2.3, 4.89], "O21": [5.15, 10.11, 9.98], "O22": [4.94, 3.57, 7.5], "O23": [11.47, 5.25, 2.98], "O24": [10.32, 12.49, 3.88], "O25": [8.81, 8.64, 10.42], "O26": [10.13, 8.98, 7.88], "O27": [10.72, 3.51, 7.85], "O28": [7.42, 4.89, 4.76], "O29": [2.0, 6.68, 12.16], "O30": [4.38, 6.76, 3.38], "O31": [3.92, 4.74, 1.6], "O32": [4.32, 9.85, 4.74], "O33": [2.58, 2.32, 1.68], "O34": [9.12, 10.78, 5.86], "O35": [11.14, 6.81, 0.69], "O36": [1.5, 6.71, 2.58], "O37": [2.21, 5.65, 5.2], "O38": [11.35, 8.53, 10.31], "O39": [5.3, 2.41, 1.58], "O40": [11.82, 10.2, 6.24], "O41": [10.83, 9.96, 3.85], "O42": [6.53, 11.41, 4.86], "O43": [7.95, 7.25, 8.28], "O44": [1.07, 8.96, 13.33], "O45": [8.26, 7.36, 5.53], "O46": [5.46, 9.63, 2.28], "O47": [6.82, 0.94, 10.07], "O48": [10.35, 4.94, 11.77], "O49": [0.48, 2.04, 5.88], "O50": [2.33, 10.5, 6.97], "O51": [5.8, 5.78, 10.86], "O52": [2.12, 4.05, 10.14], "O53": [2.39, 0.89, 4.35], "O54": [7.15, 4.31, 0.89], "O55": [5.89, 9.29, 6.78], "O56": [10.05, 6.2, 7.06], "O57": [0.95, 4.11, 0.72], "O58": [4.14, 5.7, 8.95], "O59": [4.71, 1.12, 11.77], "O60": [11.77, 11.31, 1.67], "O61": [11.86, 2.81, 10.96], "O62": [11.96, 2.64, 2.69], "O63": [8.03, 4.25, -1.65], "O64": [9.2, 2.28, 0.06], "O65": [2.65, 10.08, 2.48], "O66": [9.67, 11.12, 10.44], "O67": [2.76, 8.84, 9.07], "Te68": [5.57, 11.1, 6.43], "Te69": [7.33, 5.9, 11.94], "Te70": [2.56, 7.56, 1.23], "Te71": [5.2, 7.95, 5.4], "Te72": [11.93, 11.62, 3.54], "Te73": [8.45, 11.69, 4.11], "Te74": [7.15, 2.15, 0.62], "Te75": [11.2, 7.1, 2.73], "Te76": [3.88, 3.08, 0.58], "Te77": [0.21, 5.6, 11.86], "Te78": [1.14, 2.35, 9.53], "Te79": [7.81, 6.01, 6.74], "Te80": [1.36, 10.54, 0.44], "Te81": [8.79, 3.89, 4.03], "Te82": [11.37, 4.97, 6.72], "Te83": [5.7, 4.65, 9.13], "Te84": [4.83, 1.19, 9.94], "Te85": [1.19, 3.73, 2.6], "Te86": [3.9, 4.58, 6.23], "Te87": [10.38, 9.66, 11.43], "Te88": [1.09, 9.42, 7.85], "Te89": [10.27, 9.26, 5.64], "Te90": [9.7, 3.42, 10.85], "Te91": [7.8, 7.76, 3.56], "Te92": [1.83, 7.41, 4.97], "Te93": [4.05, 8.65, 10.36], "Te94": [2.08, 5.55, 8.97], "Te95": [10.51, 1.77, 7.03], "Te96": [4.1, 10.94, 3.23], "Te97": [9.71, 7.59, 9.08], "Te98": [8.27, 11.08, 9.0], "Te99": [6.58, 9.62, 0.78], "Te100": [2.24, 1.47, 6.1], "Te101": [5.51, 5.6, 2.49]}}]}